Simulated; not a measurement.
{"formula": "Sr7CaN3", "space_group": "P3m1", "property": "one free layer's structure and bands, and the energy to peel it off the crystal", "method": {"name": "r²SCAN+rVV10", "program": "dft", "known_error": "In our tests its exfoliation energies lay within the wide scatter of measurements for three crystals and 35% under the one measurement for a fourth, and of gapless layers only graphene has been compared, whose work function it put 0.3 eV too low."}, "notes": ["The layer's values leave out spin–orbit coupling.", "The layer was relaxed with about 14 Å of vacuum between its images, keeping its symmetry, and wasn't tested for distortions or unstable vibrations. Its cell is converged to about 0.3% by its stress, with any steps made between relaxations in fixed cells.", "The space group and the ground state are the bulk crystal's, as are the sizes of the errors in the later notes, though their warnings about the method hold for the layer too."], "caution": "Some of these results are doubtful; see the notes after them.", "values": {"exfoliation_energy_meV_per_Å2": 64.3, "exfoliation_energy_meV_per_atom": 301, "exfoliation_energy_from_a_better_stacking_meV_per_Å2": 66.1, "layer_band_gap_eV": 0.0, "layer_states_at_fermi_level_per_eV_per_atom": 0.46, "layer_work_function_eV": 3.38, "layer_magnetic_order": null, "layer_thickness_between_outermost_nuclei_Å": 2.92, "layer_strain_when_freed_percent": 0.2, "layer_spacing_in_the_crystal_Å": 6.77, "shortest_contact_between_layers_Å": 4.45}, "structure": {"free_layer": {"layer_group_in_its_standard_setting": "p3m1", "cell": {"a": 7.725, "b": 7.725, "gamma": 120.0}, "columns": ["element", "x", "y", "height_Å"], "atoms": [["Sr", 0.5099, 0.0199, -1.458], ["Sr", 0.5099, 0.4901, -1.458], ["Sr", 0.9801, 0.4901, -1.458], ["Sr", 0.0, 0.0, -1.402], ["Sr", 0.1564, 0.3127, 1.458], ["Sr", 0.1564, 0.8436, 1.458], ["Sr", 0.6873, 0.8436, 1.458], ["Ca", 0.6667, 0.3333, 1.184], ["N", 0.3387, 0.1693, 0.004], ["N", 0.8307, 0.1693, 0.004], ["N", 0.8307, 0.6613, 0.004]], "relaxed_in": "r²SCAN+rVV10"}, "bulk_crystal": {"cell": {"a": 7.711, "c": 6.765}, "sites": [["Sr", "1a", 0, 0, 0], ["Sr", "3d", 0.4893, 0.5107, 0.0107], ["Sr", "3d", 0.8433, 0.1567, 0.5799], ["Ca", "1b", "1/3", "2/3", 0.6117], ["N", "3d", 0.1699, 0.8301, 0.7936]], "relaxed_in": "r²SCAN+rVV10", "starting_structure": "a calculated one from the Alexandria database"}}, "ground_state": {"method": "r²SCAN+rVV10", "program": "dft", "energy_above_hull_meV_per_atom": 40, "magnetic_order": "ferromagnetic", "kind_of_order_is_decided_in_this_method": false}, "notes_on_the_results": {"notes": ["Those differ slightly, which adds to the error of any difference between the runs, and can by itself fail a check.", "By an estimate from runs of rigid layers, the crystal would gain 1.8 meV/Å² by sliding its layers to another stacking.", "The crystal's moments died in the free layer, and its values are without them. But its runs passed through a lower state on the way, so it may well be magnetic, and no order is given.", "The shortest contact between the crystal's layers is Sr–Sr, which may be partly a chemical bond, unlike those in the van der Waals crystals of our tests.", "The remaining notes are on the crystal's structure and ground state.", "The magnetic order is undecided, since no order with opposed spins was tried. DFT often gives a metal weak moments that the real one lacks, so this one's may not be real."]}, "run_times": {"this_property": ["r²SCAN+rVV10 single point, 8 runs (11 atoms, 640 k-points, spin-polarised): 60 s to 12 min each on 16 vCPUs (AMD EPYC), summing to 31 min.", "r²SCAN+rVV10 single point (11 atoms, 64 k-points, spin-polarised, cell with vacuum): 3.3 min on 16 vCPUs (AMD EPYC).", "r²SCAN+rVV10 single point (11 atoms, 49 k-points, cell with vacuum): 53 s on 4 vCPUs (AMD EPYC).", "r²SCAN+rVV10 relaxation in a fixed cell, 3 runs (11 atoms, 64 k-points, cell with vacuum): from 51 s (3 steps) to 82 s (5 steps) on 16 vCPUs (AMD EPYC), summing to 3.6 min.", "r²SCAN+rVV10 single point with band energies (11 atoms, 49 k-points, bands at 51 k-points, cell with vacuum): 29 s on 16 vCPUs (AMD EPYC).", "Together these used 10 vCPU-hours."]}}